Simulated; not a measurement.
{"formula": "Y3Mg3Pt2Ag", "space_group": "P-62m", "property": "optical response and colour of a metal", "method": {"name": "r²SCAN", "program": "dft", "known_error": "In our tests on 21 metals, its reflectance near 633 nm missed the measured one by 4 percentage points in the median, but by 19 to 28 in copper, TiN and AuAl₂, and in an earlier test by 38 in VN."}, "notes": ["The spectrum is that of independent particles, without local fields or spin–orbit coupling. The free electrons' damping isn't calculated, but taken as 0.1 eV. The transitions between bands are smeared by 0.1 eV, and their lifetimes, which would smooth peaks and dips, are left out.", "A reflectance is a flat surface's at normal incidence, and the colour is that of its mirror reflection in daylight. They and ε are means over polarisations. The film is free-standing and has that mean ε, and the sunlight is AM1.5G. The sphere is far smaller than the wavelength, and a value for a range is a mean over photon energy. The dip is the lowest clear local minimum from 390 to 750 nm, and its place is only rough.", "The lowest plasmon is taken as the first energy at which ε₁ rises through zero with an ε₂ under 2, or under 5 if that zero is sharp. The strongest peak of energy loss can lie far higher. Over 8 eV ε₁ often grazes zero, so the plasmon can be many eV wide, and another zero could have counted. Its energy hasn't been tested against measurement."], "values": {"unscreened_plasma_energy_of_free_electrons_eV": 3.75, "least_unscreened_plasma_energy_over_polarisations_eV": 2.97, "polarisation_of_plasmon_and_onset": "along c", "lowest_plasmon_eV": 12.15, "interband_onset_eV": null, "reflectance_percent": {"450 nm": 53, "550 nm": 60, "633 nm": 60, "650 nm": 58}, "permittivity_at_633_nm": {"ε1": -5.5, "ε2": 21}, "dip_in_reflectance": {"wavelength_nm": 740, "reflectance_percent": 50}, "interband_ε2": {"0.5 eV": 83, "0.75 eV": 65, "1 eV": 36, "1.25 eV": 23, "1.5 eV": 12, "2 eV": 20, "3 eV": 8.9, "5 eV": 5.3}, "plasmonic_quality_−ε1/ε2_at_633_nm": 0.27, "colour_CIELAB": {"L*": 82, "a*": -3, "b*": 7, "C*": 7}, "sunlight_absorbed_by_an_opaque_piece_percent": 35, "daylight_through_a_10_nm_film_percent": 27, "width_of_hyperbolic_range_eV": 0.0, "absorption_of_a_small_sphere_in_water_um2_per_um3": {"400 to 700 nm": 23, "700 to 1350 nm": 6.5}, "mean_interband_ε2_from_800_to_2500_nm": 41}, "structure": {"cell": {"a": 7.507, "c": 4.023}, "sites": [["Y", "3f", 0.4199, 0, 0], ["Mg", "3g", 0.7488, 0, 0.5], ["Pt", "2d", "1/3", "2/3", 0.5], ["Ag", "1a", 0, 0, 0]], "relaxed_in": "r²SCAN", "starting_structure": "a calculated one from the Open Quantum Materials Database"}, "ground_state": {"method": "r²SCAN", "program": "dft", "energy_above_hull_meV_per_atom": 8, "magnetic_order": "none"}, "notes_on_the_results": {"notes": ["The free electrons' plasma energy is 3.75 eV (3.0 across c and 5.0 along c). The plasmon is given for light polarised along c, where the crystal conducts best. That polarisation's ε₁ first rises through zero at 1.70 eV, but with an ε₂ of 12 that is too damped to count as a plasmon. The lowest zero that is sharp, or has little loss, is the plasmon at 12.15 eV.", "Up to 8 eV, the mean ε₂ of the transitions between bands has local peaks of 21 at 1.9 eV and 3.4 at 7.4 eV. For light polarised along c, the ε₂ of the transitions between bands is already over 1 at 0.3 eV, the lowest energy that is looked at, so no onset is given. A clear window, in which it stays under 1 just above the plasmon, is looked for only where the plasmon lies under 5 eV.", "Between 0.5 and 5 eV, a small sphere of it in water absorbs with its most prominent peak at 1.60 eV, where its cross-section for each volume is 15 μm² per μm³ and ε is −4.2 + 8.2i for the polarisation that absorbs most. By 5 eV that cross-section has risen further, to 82. The sphere's plasmon needs ε₁ near −3.5 and a small ε₂.", "From 1.70 eV to 1.80 eV, ε₁ is negative for one polarisation and positive for another, and that is the widest of several such stretches. But to count as hyperbolic it has to be larger in size than ε₂ in both, and no such range is 0.05 eV wide. Within that stretch it comes nearest at 1.76 eV, where ε is −1.6 + 19i across c and 0.84 + 15i along c."]}, "run_times": {"this_property": ["r²SCAN single point with independent-particle optics (9 atoms, 396 k-points, 143 bands, k·p interpolation between the k-points): 1.7 min on 4 vCPUs (AMD EPYC)."]}}